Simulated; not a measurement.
{"formula": "Rb2NaHoF6", "space_group": "I4/m", "property": "relaxed structure and formation energy", "method": {"name": "r²SCAN", "program": "our DFT code", "known_error": "On compounds of trivalent lanthanides with 4f in the core in our tests, it missed measured volumes by 1.5% and five formation enthalpies by 0.1 eV per atom on average. Its competing phases and elements may have used any of our builds. Put on one zero, their energies agreed within 0.13 meV per atom in nine of ten, but about one magnetic run in fifty ended in another state."}, "notes": ["A learned potential took the relaxation's first steps, and DFT finished it. No distortion of lower symmetry was looked for, except any that an order of spins or orbitals brings, so the crystal may be unstable against one.", "The hull is built from a list of measured and predicted phases of these elements, in the same method. Most of those were relaxed by a learned potential and then loosely by DFT, which in a few left the potential's cell as it was.", "A label such as F1 counts that element's sites, in the structure's order.", "The formation energy is relative to bcc Rb, bcc Na, hcp Ho (taken without spin, though weak 5d moments would lower that metal by about 20 meV per atom in r²SCAN with 4f frozen) and F₂ molecules.", "Ho is calculated as trivalent, with its 4f electrons held in the core, so their moment and levels are left out. Its PAW file is pslibrary's, regenerated with an added f projector that was set by agreement with VASP.", "Holding 4f in the core leaves false steps in formation energy from one lanthanide to the next. The energy above the hull mostly cancels these steps. A frozen 4f shell overstates the lanthanides' contraction. In our r²SCAN tests against measured cells, insulators' volumes were typically 2% too large with Pr or Nd and 1 to 2% too small with Dy to Tm, against 0.5% too large with Y, La or Lu.", "The gap in r²SCAN is usually too narrow, but the 4f levels that are left out, above all Pr's and Tb's, can really lie inside a wide gap, and make the real one narrower still."], "caution": "Some of these results are doubtful; see the notes after them.", "structure": {"cell": {"a": 6.21, "c": 8.842}, "sites": [["Rb", "4d", 0, 0.5, 0.25], ["Na", "2a", 0, 0, 0], ["Ho", "2b", 0, 0, 0.5], ["F", "4e", 0, 0, 0.2569], ["F", "8h", 0.2311, 0.2824, 0]], "relaxed_in": "r²SCAN", "before_relaxation": {"source": "a calculated one from the Materials Project", "space_group": "I4/m", "cell": {"a": 6.334, "c": 9.024}, "sites": [["Rb", "4d", 0, 0.5, 0.25], ["Na", "2a", 0, 0, 0], ["Ho", "2b", 0, 0, 0.5], ["F", "4e", 0, 0, 0.2591], ["F", "8h", 0.2291, 0.2893, 0]]}}, "values": {"formation_energy_eV_per_atom": -3.609, "energy_above_hull_meV_per_atom": 0, "band_gap_eV": 7.63, "gap_is_direct": true, "least_direct_gap_eV": 7.63, "density_g_per_cm3": 4.61, "volume_Å3_per_atom": 17.05, "magnetic_order_without_4f_moments": "none", "dimensions_of_bonding": 3, "is_polar": false, "nearest_neighbours_Å": {"Ho–F": 2.15, "Na–F": 2.27, "Rb–F": 2.96}, "neighbours": {"Rb": "12 F (4 at 2.96, 4 at 3.11 and 4 at 3.28 Å) [RbF₁₂ cuboctahedron]", "Na": "6 F at 2.27 Å [NaF₆ octahedron]", "Ho": "6 F at 2.15 Å [HoF₆ octahedron]", "F1": "1 Ho at 2.15 Å, 1 Na at 2.27 Å and 4 Rb at 3.11 Å", "F2": "1 Ho at 2.15 Å, 1 Na at 2.27 Å and 4 Rb (2 at 2.96 and 2 at 3.28 Å)"}, "shortest_distances_of_other_pairs_Å": {"Rb–Na": 3.81, "Rb–Ho": 3.81}, "lowest_mixture_of_other_formulas": [{"formula": "Rb3HoF6", "space_group": "P2_1/c", "share_of_atoms": 0.667, "formation_energy_eV_per_atom": -3.583, "structure_is_from": "Alexandria"}, {"formula": "NaHoF4", "space_group": "Pc", "share_of_atoms": 0.2, "formation_energy_eV_per_atom": -4.052, "structure_is_by_analogy": true}, {"formula": "NaF", "space_group": "Fm-3m", "share_of_atoms": 0.133, "formation_energy_eV_per_atom": -2.951, "structure_is_from": "the Materials Project"}], "energy_above_that_mixture_meV_per_atom": -16}, "notes_on_the_results": {"notes": ["Through its 6 F, Na shares corners with 6 Ho. Through its 6 F, Ho shares corners with 6 Na. That count leaves out Rb.", "Another structure of this formula, one from the Materials Project in space group Fm-3m, is level with the crystal, and has nearly the same volume.", "The relaxed crystal is itself among the listed phases, one from the Materials Project, and the Materials Project or the COD lists a sample in its space group.", "No moments survive from a start with parallel spins.", "The band gap is direct, at Γ. The valence bands are as high at the zone-boundary point k = (0, 0, 1), to within 0.01 eV. Here k is in the reciprocal axes of the conventional cell."]}, "run_times": {"relaxation_and_ground_state": ["Our DFT code, r²SCAN single point, 2 runs (10 atoms): 9 s (6×6×6 k-mesh) and 10 s (4×4×4 k-mesh, spin-polarised) on 4 vCPUs (AMD EPYC).", "Our DFT code, r²SCAN relaxation (10 atoms, 4×4×4 k-mesh, 6 steps): 11 s on 4 vCPUs (AMD EPYC).", "Our DFT code, r²SCAN single point with band energies, 2 runs (10 atoms, 4×4×4 k-mesh): 9 s (bands at 62 k-points) and 9 s (bands at 26 k-points) on 4 vCPUs (AMD EPYC).", "Together these used 3.2 vCPU-minutes."]}}